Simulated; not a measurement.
{"formula": "Ca5YPd6", "space_group": "Cmmm", "property": "electric field gradients and quadrupole couplings", "method": {"name": "r²SCAN", "program": "our DFT code", "known_error": "In our tests on 74 crystals, 83 quadrupole couplings of various elements lay typically 10% from the measured ones, and within 25% four times in five, though small ones can be far off."}, "notes": ["The gradients are for atoms at rest. Vzz is the tensor's principal value of largest size. A coupling is the size of eQVzz/h, for the isotope's tabulated quadrupole moment Q (Stone, IAEA, INDC(NDS)-0833, 2021). A site's number counts its element's sites in the structure's order."], "caution": "Some of these results are doubtful; see the notes after them.", "values": {"sites": {"Ca1": {"Vzz_1e21_V_per_m2": 0.87, "asymmetry": 0.1, "Vzz_axis": "along a", "isotope": "43Ca", "quadrupole_coupling_size_MHz": 0.855, "highest_NQR_line_MHz": 0.183}, "Ca2": {"Vzz_1e21_V_per_m2": 0.43, "asymmetry": 0.23, "Vzz_axis": "along b", "isotope": "43Ca", "quadrupole_coupling_size_MHz": 0.427, "highest_NQR_line_MHz": 0.091}, "Ca3": {"Vzz_1e21_V_per_m2": 0.21, "asymmetry": 0.43, "Vzz_axis": "along c", "isotope": "43Ca", "quadrupole_coupling_size_MHz": 0.21, "highest_NQR_line_MHz": 0.044}, "Y": {"Vzz_1e21_V_per_m2": 0.66, "asymmetry": 0.74}, "Pd1": {"Vzz_1e21_V_per_m2": -1.67, "asymmetry": 0.87, "isotope": "105Pd", "quadrupole_coupling_size_MHz": 26.7, "highest_NQR_line_MHz": 7.21}, "Pd2": {"Vzz_1e21_V_per_m2": 1.39, "asymmetry": 0.61, "isotope": "105Pd", "quadrupole_coupling_size_MHz": 22.2, "highest_NQR_line_MHz": 6.27}}}, "structure": {"cell": {"a": 4.949, "b": 14.85, "c": 7.03}, "sites": [["Ca", "2a", 0, 0, 0], ["Ca", "4i", 0, 0.3339, 0], ["Ca", "4j", 0, 0.3296, 0.5], ["Y", "2d", 0, 0, 0.5], ["Pd", "4l", 0, 0.5, 0.2669], ["Pd", "8n", 0, 0.1606, 0.2537]], "relaxed_in": "r²SCAN", "starting_structure": "a calculated one from the Alexandria database"}, "ground_state": {"method": "r²SCAN", "program": "our DFT code", "energy_above_hull_meV_per_atom": 1, "magnetic_order": "none"}, "notes_on_the_results": {"notes": ["At Ca2, a coarser mesh of k-points changes the gradient by 8%.", "At Ca3, a coarser mesh of k-points changes the gradient by 10%.", "The gradient at Pd1 and Pd2 is what is left of large parts that cancel. In our repeats of gradients over 0.3 × 10²¹ V/m² that passed our other checks, our DFT code's and VASP's sizes differed by over a quarter at 3 of 36 sites of Pd and 12 of 55 of Pt.", "At Y, Pd1 and Pd2, a coarser mesh of k-points may change the gradient by up to a quarter, or by 0.04 × 10²¹ V/m² where it is small.", "Where the asymmetry is near 1, Vzz's sign and axis say little."]}, "run_times": {"this_property": ["Our DFT code, r²SCAN single point with electric field gradients, 2 runs (12 atoms): 12 s (360 k-points) and 17 s (756 k-points) on 16 vCPUs (AMD EPYC)."]}}